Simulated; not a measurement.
{"formula": "ZnSbAsO6", "space_group": "P-31c", "property": "spin–orbit splittings at the band edges", "method": {"name": "r²SCAN with spin–orbit coupling", "program": "dft", "known_error": "In our tests on 11 semiconductors with no atom heavier than tellurium, r²SCAN's split-off energies were typically 5% under the measured ones (in Carrier and Wei, arXiv:cond-mat/0403409), while its gaps are usually too narrow, and its spin splittings have had only one test against measurement (Sakano et al., arXiv:1205.3005)."}, "notes": ["The bands, and so the gap, were made self-consistent with spin–orbit coupling, with no atom moved.", "The crystal has an inversion, which with time reversal keeps every level twofold, so no band's spins are split.", "Coordinates of k are in the reciprocal axes of the conventional cell.", "The remaining notes are on the crystal's structure and ground state.", "The gap in r²SCAN is typically 20 to 30% too narrow, by our tests."], "values": {"r²SCAN_gap_without_the_coupling_eV": 2.58, "r²SCAN_gap_with_the_coupling_eV": 2.59, "valence_top_at": "near k = (0.67, −0.33, 0.33)", "conduction_bottom_at": "Γ", "valence_spin_splitting_meV": 0, "valence_spin_splitting_coefficient_α_eV_Å": 0, "conduction_spin_splitting_meV": 0, "conduction_spin_splitting_coefficient_α_eV_Å": 0}, "structure": {"cell": {"a": 4.994, "c": 8.97}, "sites": [["Zn", "2b", 0, 0, 0], ["Sb", "2c", "1/3", "2/3", 0.25], ["As", "2d", "2/3", "1/3", 0.25], ["O", "12i", 0.0215, 0.3685, 0.6347]], "relaxed_in": "r²SCAN", "starting_structure": "a calculated one from the Alexandria database"}, "ground_state": {"method": "r²SCAN", "program": "dft", "energy_above_hull_meV_per_atom": 53, "magnetic_order": "none"}, "notes_on_the_results": {"notes": ["Without the coupling, neither edge is a threefold level that lies clear of the other bands, so no split-off energy is given."]}, "run_times": {"this_property": ["r²SCAN+SOC single point with band energies (18 atoms, 75 k-points, with a search for the band edges over many further k-points): 16 s on 16 vCPUs (AMD EPYC)."]}}